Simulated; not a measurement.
{"formula": "Ti5Ta5Ge6", "space_group": "Amm2", "property": "Bader charges", "method": {"name": "r²SCAN, with Bader's analysis of the density", "program": "our DFT code", "known_error": "In our tests on over 100 crystals, our DFT code's and VASP's mean charges of an element differed by 0.01 e in the median, and by about 0.3 e at most, in perchlorates, where our DFT code's match a calculation with all the electrons."}, "notes": ["Sites are numbered by element in the order of the structure's list, and are given only where an element's atoms differ by 0.05 e or more.", "A Bader charge is not an oxidation state: in a salt it's usually smaller, and in an alloy it also counts how the atoms share the space.", "Our own script averages the atoms' charges, and gives any maximum of the density on a bond between two like atoms of a non-metal or metalloid to those atoms.", "Electrons between the atoms, as in an electride, count as an atom's unless the density has a maximum there.", "The values leave out spin–orbit coupling."], "values": {"mean_charges_e": {"Ti": 1.14, "Ta": 0.64, "Ge": -1.48}, "charges_of_unlike_sites_e": {"Ti1": 1.25, "Ti2": 1.11, "Ta1": 0.59, "Ta2": 0.65, "Ta3": 0.66, "Ge1": -1.45, "Ge2": -1.47, "Ge3": -1.55, "Ge4": -1.44}, "mean_basin_volumes_Å3": {"Ti": 10.5, "Ta": 17.3, "Ge": 19.7}}, "structure": {"cell": {"a": 5.142, "b": 13.395, "c": 7.463}, "sites": [["Ti", "2a", 0, 0, 0], ["Ti", "8f", 0.2487, 0.1659, 0.282], ["Ta", "2b", 0.5, 0, 0.5825], ["Ta", "4d", 0, 0.1265, 0.6497], ["Ta", "4e", 0.5, 0.1206, 0.9007], ["Ge", "2a", 0, 0, 0.3774], ["Ge", "2b", 0.5, 0, 0.183], ["Ge", "4d", 0, 0.1951, 0.978], ["Ge", "4e", 0.5, 0.2013, 0.58]], "relaxed_in": "r²SCAN", "starting_structure": "a calculated one from the Alexandria database"}, "ground_state": {"method": "r²SCAN", "program": "our DFT code", "energy_above_hull_meV_per_atom": 16, "magnetic_order": "none"}, "run_times": {"this_property": ["Our DFT code, r²SCAN single point with Bader charges (16 atoms, 360 k-points): 34 s on 16 vCPUs (Intel Xeon)."]}}